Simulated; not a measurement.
{"formula": "C15H13ClN2O2", "space_group": "P-1", "property": "orbital make-up of the electronic states", "method": {"name": "r²SCAN+rVV10, with Löwdin's projections of the states", "program": "our DFT code", "known_error": "In our tests on 61 crystals, our DFT code and VASP agreed within 0.05 eV on a centre and 1 point on a share nine times in ten, but another choice of orbitals often changes a share by 10 to 60% of itself, and typically moves a centre by 0.1 eV, or by 0.3 for an early metal's d and 0.7 for a metal's p."}, "notes": ["Our DFT code projects the states on free atoms' orbitals, made orthogonal by Löwdin's method, and our own script averages over energy, so counts and shares are approximate.", "A shell's centre is the mean energy of the middle 80% of its filled states, over all its element's atoms, and its marks are the means around their 10% and 90% points. Its count includes its share of the bonds, so a formally empty shell has one too.", "Energies are from the valence-band top, and states are counted down to −12 eV. A shell may have gaps between its marks, so its centre is a mean and needn't be a level. Weight in a distant band can pull a mark far out, and the centre too.", "The shares of the highest filled and the lowest empty state are means over any states that are degenerate with them. Those within 0.3 eV can differ, since a flatter band nearby can outweigh that state.", "The rest of the states lies in shells that aren't named, such as most elements' outer s, or in no orbital, as between the atoms.", "The remaining notes are on the crystal's structure and ground state.", "In a crystal of molecules, the gap in r²SCAN+rVV10 was typically 35 to 45% narrower than by G₀W₀ in our tests."], "caution": "Some of these results are doubtful; see the notes after them.", "values": {"filled_shells": {"C 2p": {"electrons_per_atom": 2.7, "centre_eV": -5.15, "lower_mark_eV": -9.4, "upper_mark_eV": -1.4}, "H 1s": {"electrons_per_atom": 0.7, "centre_eV": -6.05, "lower_mark_eV": -10.0, "upper_mark_eV": -3.1}, "O 2p": {"electrons_per_atom": 4.4, "centre_eV": -4.04, "lower_mark_eV": -7.7, "upper_mark_eV": -0.9}, "N 2p": {"electrons_per_atom": 3.3, "centre_eV": -5.06, "lower_mark_eV": -10.1, "upper_mark_eV": -0.8}, "Cl 3p": {"electrons_per_atom": 5.1, "centre_eV": -3.67, "lower_mark_eV": -6.9, "upper_mark_eV": -1.7}}, "shares_within_0.3_eV_of_the_valence_band_top_percent": {"C 2p": 51, "N 2p": 25, "O 2p": 20, "H 1s": 2, "the rest": 1}, "shares_within_0.3_eV_of_the_conduction_band_bottom_percent": {"C 2p": 73, "N 2p": 15, "O 2p": 6, "H 1s": 1, "the rest": 5}, "shares_of_the_highest_filled_state_percent": {"C 2p": 47, "N 2p": 30, "O 2p": 20, "H 1s": 2, "the rest": 1}, "shares_of_the_lowest_empty_state_percent": {"C 2p": 75, "N 2p": 12, "O 2p": 7, "the rest": 5}}, "structure": {"cell": {"a": 4.967, "b": 10.791, "c": 12.515, "alpha": 106.13, "beta": 94.62, "gamma": 93.42}, "sites": [["C", "2i", 0.0063, 0.0921, 0.3886], ["C", "2i", 0.052, 0.0995, 0.8166], ["C", "2i", 0.0767, 0.1997, 0.9226], ["C", "2i", 0.1509, 0.0042, 0.2052], ["C", "2i", 0.1785, 0.0996, 0.3081], ["C", "2i", 0.1978, 0.0084, 0.6327], ["C", "2i", 0.2255, 0.1027, 0.7347], ["C", "2i", 0.2687, 0.6971, 0.3355], ["C", "2i", 0.3021, 0.6121, 0.2325], ["C", "2i", 0.3558, 0.4854, 0.6796], ["C", "2i", 0.387, 0.4006, 0.5762], ["C", "2i", 0.4249, 0.6909, 0.4308], ["C", "2i", 0.4728, 0.5697, 0.8884], ["C", "2i", 0.5017, 0.1143, 0.1408], ["C", "2i", 0.4917, 0.5201, 0.2231], ["H", "2i", 0.0341, 0.1656, 0.4687], ["H", "2i", 0.0954, 0.7912, 0.0276], ["H", "2i", 0.1099, 0.3871, 0.0869], ["H", "2i", 0.1224, 0.7686, 0.3409], ["H", "2i", 0.184, 0.6171, 0.1572], ["H", "2i", 0.3342, 0.1789, 0.3252], ["H", "2i", 0.2672, 0.4084, 0.5025], ["H", "2i", 0.3323, 0.0139, 0.5698], ["H", "2i", 0.3811, 0.1824, 0.753], ["H", "2i", 0.3471, 0.8825, 0.7901], ["H", "2i", 0.4017, 0.2042, 0.1589], ["H", "2i", 0.3994, 0.7568, 0.5116], ["H", "2i", 0.4035, 0.8989, 0.9364], ["O", "2i", 0.2503, 0.587, 0.9238], ["O", "2i", 0.3059, 0.0061, 0.122], ["N", "2i", 0.2918, 0.3672, 0.0553], ["N", "2i", 0.2955, 0.276, 0.9554], ["Cl", "2i", 0.1347, 0.6054, 0.6828]], "relaxed_in": "r²SCAN+rVV10", "starting_structure": "a measured one from the Crystallography Open Database"}, "ground_state": {"method": "r²SCAN+rVV10", "program": "our DFT code", "energy_above_hull_meV_per_atom": 284, "magnetic_order": "none"}, "notes_on_the_results": {"notes": ["What a shell has below the lowest energy that is counted, as in the 2s bands of N, O and F, is left out, so its count can be short. That limit may run through a band here, so the marks and centres of N 2p may depend on it.", "The remaining notes are on the crystal's structure and ground state.", "Its volume ends 7% smaller and its cell's b ends 6% shorter than in the measured structure from which it began. The calculation leaves out thermal and zero-point expansion."]}, "run_times": {"this_property": ["Our DFT code, r²SCAN+rVV10 single point with density of states (66 atoms, 45 k-points, 330-point k-mesh for the density of states): 2.7 min on 16 vCPUs (AMD EPYC)."]}}